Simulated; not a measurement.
{"formula": "Zr4MnBi2", "space_group": "I4/mcm", "property": "magnetic ground state among collinear orders", "method": {"name": "r²SCAN", "program": "dft", "known_error": "On metals of V to Ni other than oxides and halides in our tests, it told rightly whether a magnet has a net moment or is an antiferromagnet in 82 of 96, made strong magnets' net moments 14% too large on average, and gave moments to 13 of 22 that have no magnetic order. Its competing phases and elements may have used any of our builds. Put on one zero, their energies agreed within 0.13 meV per atom in nine of ten, but about one magnetic run in fifty ended in another state."}, "notes": ["The moments are spins alone, and a site's is that within a sphere whose radius is about 0.4 of its atom's shortest bond.", "The values with spin–orbit coupling rest on a further run, with no atom moved and the spins started along c. All the others leave it out.", "Plain r²SCAN's moments in the antiferromagnetic metals that we tested were about right where the measured ones are large, but 1 to 2 μB too high where those are about 2 μB or less. Plain r²SCAN also gives moments, small or large, to many metals that have no magnetic order."], "caution": "Some of these results are doubtful; see the notes after them.", "structure": {"cell": {"a": 11.17, "c": 5.363}, "sites": [["Zr", "16k", 0.0816, 0.1988, 0], ["Mn", "4a", 0, 0, 0.25], ["Bi", "8h", 0.1419, 0.6419, 0]], "relaxed_in": "r²SCAN", "starting_structure": "a calculated one, made by putting other elements into a structure from the Materials Project or the Crystallography Open Database and relaxing it with the learned potential PET-OMat"}, "values": {"magnetic_order": "antiferromagnetic", "kind_of_order_is_decided_in_this_method": true, "net_moment_μB_per_formula_unit": 0.0, "site_moments_μB": {"Zr": [0.29, -0.29], "Mn": [2.65, -2.65]}, "with_spin_orbit": {"sizes_of_spin_moments_μB": {"Zr": 0.28, "Mn": 2.64}}, "without_it_on_the_same_k_points": {"sizes_of_spin_moments_μB": {"Zr": 0.28, "Mn": 2.65}}, "list_of_orders": [{"order": "the ground state's order (spins opposed in none of the Mn–Mn pairs at 2.68 Å and all at 7.90 Å)", "energy_meV_per_magnetic_atom": -25}, {"order": "spins opposed in none of the Mn–Mn pairs at 2.68 Å and half at 7.90 Å", "energy_meV_per_magnetic_atom": -12.6}, {"order": "parallel spins on Mn", "energy_meV_per_magnetic_atom": 0}, {"order": "spins opposed in half of the Mn–Mn pairs at 2.68 Å and half at 7.90 Å", "energy_meV_per_magnetic_atom": 158}, {"order": "spins opposed in all of the Mn–Mn pairs at 2.68 Å and none at 7.90 Å", "energy_meV_per_magnetic_atom": 245}]}, "ground_state": {"method": "r²SCAN", "program": "dft", "energy_above_hull_meV_per_atom": 0}, "notes_on_the_results": {"notes": ["By their coarse meshes of k-points, the list's energies can be several meV off.", "Spins are parallel out to 5.36 Å, and opposed in all of the Mn–Mn pairs at 7.90 Å and in none at 8.04 Å. The spins form alternating (100) layers, 5.6 Å apart.", "This is the lowest state found from 13 collinear starts. The list's distances and energies, per Mn, are from rougher runs with fewer k-points, on the structure relaxed from parallel spins. With the full k-points, and relaxed only where that promised a gain, this state lies 25 meV per Mn below the state whose large Mn spins are parallel. Relaxing this order promised next to no gain, so its structure is the one to which the parallel start relaxed. The list leaves out further states, from +257 up."]}}